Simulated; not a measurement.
{"formula": "ScRh4ZnIn2", "space_group": "P4/mmm", "property": "electric field gradients and quadrupole couplings", "method": {"name": "r²SCAN", "program": "dft", "known_error": "In our tests on 74 crystals, 83 quadrupole couplings of various elements lay typically 10% from the measured ones, and within 25% four times in five, though small ones can be far off."}, "notes": ["The gradients are for atoms at rest. Vzz is the tensor's principal value of largest size. A coupling is the size of eQVzz/h, for the isotope's tabulated quadrupole moment Q (Stone, IAEA, INDC(NDS)-0833, 2021). A site's number counts its element's sites in the structure's order.", "Spin–orbit coupling is left out, which can move the gradients at and beside In. In our tests it moved some heavy elements' by next to nothing, and Bi's in Bi₂Se₃ by over half."], "caution": "Some of these results are doubtful; see the notes after them.", "structure": {"cell": {"a": 4.442, "c": 6.321}, "sites": [["Sc", "1a", 0, 0, 0], ["Rh", "4i", 0, 0.5, 0.2581], ["Zn", "1d", 0.5, 0.5, 0.5], ["In", "1b", 0, 0, 0.5], ["In", "1c", 0.5, 0.5, 0]], "relaxed_in": "r²SCAN", "starting_structure": "a calculated one from the Open Quantum Materials Database"}, "values": {"sites": {"Sc": {"Vzz_1e21_V_per_m2": -0.13, "asymmetry": 0.0, "isotope": "45Sc", "quadrupole_coupling_size_MHz": 0.675, "highest_NQR_line_MHz": 0.145}, "Rh": {"Vzz_1e21_V_per_m2": -2.02, "asymmetry": 0.26}, "Zn": {"Vzz_1e21_V_per_m2": 0.18, "asymmetry": 0.0, "isotope": "67Zn", "quadrupole_coupling_size_MHz": 0.532, "highest_NQR_line_MHz": 0.16}, "In1": {"Vzz_1e21_V_per_m2": -3.55, "asymmetry": 0.0, "Vzz_axis": "along c", "isotope": "115In", "quadrupole_coupling_size_MHz": 66.3, "highest_NQR_line_MHz": 11.1}, "In2": {"Vzz_1e21_V_per_m2": 3.92, "asymmetry": 0.0, "Vzz_axis": "along c", "isotope": "115In", "quadrupole_coupling_size_MHz": 73.1, "highest_NQR_line_MHz": 12.2}}}, "ground_state": {"method": "r²SCAN", "program": "dft", "energy_above_hull_meV_per_atom": 0, "magnetic_order": "none"}, "notes_on_the_results": {"notes": ["By Löwdin's projections, In1's p orbital along the axis of Vzz holds 0.78 electrons, and the two across it 0.80 each on average; In2's p orbital along the axis of Vzz holds 0.81 electrons, and the two across it 0.80 each on average. These counts move charge from anions to cations, so they compare only between sites with like neighbours, and to about 0.03 electron. In our tests an imbalance of under 0.2 electron followed the gradient poorly.", "At Sc, Rh and Zn, a coarser mesh of k-points may change the gradient by up to a quarter, or by 0.04 × 10²¹ V/m² where it is small."]}, "run_times": {"this_property": ["r²SCAN single point with electric field gradients (8 atoms, 3,042 k-points): 19 s on 16 vCPUs (AMD EPYC).", "r²SCAN single point with electric field gradients (8 atoms, 1,372 k-points): 25 s on 4 vCPUs (AMD EPYC).", "r²SCAN single point (8 atoms, 720 k-points): 18 s on 4 vCPUs (AMD EPYC).", "Together these used 7.9 vCPU-minutes."]}}